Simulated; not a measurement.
{"formula": "DyRu2Zn20", "space_group": "Fd-3m", "property": "relaxed structure and formation energy", "method": {"name": "r²SCAN", "program": "our DFT code", "known_error": "On compounds of trivalent lanthanides with 4f in the core in our tests, it missed measured volumes by 1.5% and five formation enthalpies by 0.1 eV per atom on average. Its competing phases and elements may have used any of our builds. Put on one zero, their energies agreed within 0.13 meV per atom in nine of ten, but about one magnetic run in fifty ended in another state."}, "notes": ["A learned potential took the relaxation's first steps, and DFT finished it. No distortion of lower symmetry was looked for, except any that an order of spins or orbitals brings, so the crystal may be unstable against one.", "The hull is built from a list of measured and predicted phases of these elements, in the same method. Most of those were relaxed by a learned potential and then loosely by DFT, which in a few left the potential's cell as it was.", "The states at the Fermi level are averaged over about 0.1 eV.", "A label such as Zn1 counts that element's sites, in the structure's order.", "Our list of phases has no other structure of this formula, so none was compared.", "Dy is calculated as trivalent, with its 4f electrons held in the core, so their moment and levels are left out. Its PAW file is pslibrary's, regenerated with an added f projector that was set by agreement with VASP.", "Holding 4f in the core leaves false steps in formation energy from one lanthanide to the next. The energy above the hull mostly cancels these steps. A frozen 4f shell overstates the lanthanides' contraction."], "structure": {"origin_choice": 2, "cell": {"a": 14.054}, "sites": [["Dy", "8a", 0.125, 0.125, 0.125], ["Ru", "16d", 0.5, 0.5, 0.5], ["Zn", "16c", 0, 0, 0], ["Zn", "48f", 0.4881, 0.125, 0.125], ["Zn", "96g", 0.0593, 0.0593, 0.325]], "relaxed_in": "r²SCAN", "before_relaxation": {"source": "a calculated one from the Materials Project", "space_group": "Fd-3m", "origin_choice": 2, "cell": {"a": 14.071}, "sites": [["Dy", "8a", 0.125, 0.125, 0.125], ["Ru", "16d", 0.5, 0.5, 0.5], ["Zn", "16c", 0, 0, 0], ["Zn", "48f", 0.488, 0.125, 0.125], ["Zn", "96g", 0.0593, 0.0593, 0.3249]]}}, "values": {"formation_energy_eV_per_atom": -0.207, "energy_above_hull_meV_per_atom": 7, "band_gap_eV": 0.0, "states_at_fermi_level_per_eV_per_atom": 0.3, "unenhanced_sommerfeld_coefficient_mJ_per_K2_per_mol_of_atoms": 0.71, "density_g_per_cm3": 8.0, "volume_Å3_per_atom": 15.08, "magnetic_order_without_4f_moments": "none", "dimensions_of_bonding": 3, "is_polar": false, "nearest_neighbours_Å": {"Ru–Zn": 2.49, "Zn–Zn": 2.61, "Dy–Zn": 3.04}, "neighbours": {"Dy": "16 Zn (4 at 3.04 and 12 at 3.10 Å)", "Ru": "12 Zn (6 at 2.49 and 6 at 2.73 Å) [icosahedron]", "Zn1": "12 Zn at 3.00 Å and 2 Dy at 3.04 Å", "Zn2": "2 Ru at 2.49 Å and 10 Zn (2 at 2.64, 4 at 2.72 and 4 at 2.77 Å)", "Zn3": "10 Zn at 2.61 to 3.00 Å, 1 Ru at 2.73 Å and 1 Dy at 3.10 Å"}, "lowest_mixture_of_other_formulas": [{"formula": "RuZn6", "space_group": "Fm-3m", "share_of_atoms": 0.558, "formation_energy_eV_per_atom": -0.162, "structure_is_from": "OQMD"}, {"formula": "Dy2Zn17", "space_group": "R-3m", "share_of_atoms": 0.413, "formation_energy_eV_per_atom": -0.286, "structure_is_from": "the Materials Project"}, {"formula": "RuZn3", "space_group": "I4/mmm", "share_of_atoms": 0.029, "formation_energy_eV_per_atom": -0.175, "structure_is_from": "the Materials Project"}], "energy_above_that_mixture_meV_per_atom": 7}, "notes_on_the_results": {"notes": ["The formation energy is relative to hcp Dy (taken without spin, though weak 5d moments would lower that metal by about 20 meV per atom in r²SCAN with 4f frozen), hcp Ru and hcp Zn.", "The relaxed crystal is itself among the listed phases, one from the Materials Project, and the Materials Project or the COD lists a sample in its space group.", "No lower state came from starting with parallel or opposed spins."]}, "run_times": {"relaxation_and_ground_state": ["The learned potential PET-OMat, first guess at the structure, which DFT may not use (46 atoms): 11 s on 4 vCPUs (AMD EPYC).", "Our DFT code, r²SCAN single point (46 atoms, 16 k-points, spin-polarised): 53 s on 4 vCPUs (Intel Xeon).", "Our DFT code, r²SCAN single point, 7 runs: from 9 s (46 atoms, 4×4×4 k-mesh, light settings) to 2.0 min (92 atoms, 32 k-points, spin-polarised, light settings) on 16 vCPUs, summing to 3.9 min.", "Our DFT code, r²SCAN relaxation (46 atoms, 4×4×4 k-mesh, 5 steps): 15 s on 16 vCPUs (AMD EPYC).", "Our DFT code, r²SCAN single point with band energies (46 atoms, 4×4×4 k-mesh, bands at 32 k-points): 36 s on 16 vCPUs (Intel Xeon).", "Together these used 80 vCPU-minutes."]}}